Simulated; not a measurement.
{"material": "amorphous SiO₂/largely crystalline HfO₂ with an oxide layer of 75% Ba and 25% Eu", "family": "dipole layers between amorphous silica and largely crystalline hafnia", "design": {"dopant": "Eu", "codopant": "Ba", "share": 75}, "added_cations_1e14_per_cm2": {"Ba": 5.44, "Eu": 1.81}, "method": "Learned potentials made this structure. NEP89 quenched the two films, and PET-MAD relaxed them, and then, with every mass set to 25 u, melted the middle of the stack at 5000 K, held it at 3200 K for 4.5 ps, cooled it to 1400 K in 9 ps and then to 100 K, and relaxed it. r²SCAN in VASP at 420 eV (PAW, Γ point, dipole correction) then relaxed it for up to 12 steps, towards 0.12 eV/Å. Atoms tagged 0 stayed where the potentials put them, and those tagged 2 moved as one body. A threshold shift is the vacuum step of a blank, which is the same stack with a layer of HfO₂, less this stack's. The learned potential is poor for open 4f shells, so it melted Y in place of Eu, and only the DFT relaxation tells the two apart. There Eu is trivalent, with its 4f electrons held in the core, so their levels are left out of the gap. Our DFT code has no PAW file of Eu, Gd or Yb with 4f in the core, so VASP calculated these cells. The undoped ones are our DFT code's.", "check_against_measurements": "This method missed its check: for six elements, differences between mean shifts were 0.32 V off, where 0.25 was allowed and predicting no change gives 0.44. That supports a large change's direction, and not its size. The other quantities are unchecked. No measured shift was compared for Ba. No measured shift was compared for Eu.", "limits": "There is no silicon channel, gate metal or fixed charge, and the layer was put at the interface by hand. The potentials have no explicit long-range electrostatics. PET-MAD's energies favour large dipoles more than r²SCAN's do, so it probably exaggerates differences between layers. The slab's free faces can set its gap. The melt's height is fixed by an assumed volume for each oxide, which the added thickness mostly repeats.", "note": "This is one small glass. Its step scatters from glass to glass by 0.6 to 1.2 V, depending on the layer, so only the mean of many is a prediction. A state's shares are of its weight inside VASP's PAW spheres, and another division would give other shares.", "zero_of_the_shifts": "The blank only adds HfO₂ to HfO₂, which should shift nothing, yet its vacuum step lies 0.26 ± 0.05 V from that of the stack with no layer, for an unknown cause. So the zero of these shifts is unsure by about that much, and those from the blank were mostly more negative than the measured ones.", "threshold_shift_of_all_cells_V": {"mean": -1.198, "standard_error": 0.086, "cells": 127, "mean_from_the_stack_with_no_layer": -0.934}, "r2SCAN": {"vacuum_step_hafnia_less_silica_eV": -0.318, "slab_gap_eV": 3.722, "highest_filled_state_shares": {"O": 0.89, "Si": 0.0, "Hf": 0.03, "Ba": 0.05, "Eu": 0.04}, "lowest_empty_state_shares": {"O": 0.5, "Si": 0.18, "Hf": 0.03, "Ba": 0.08, "Eu": 0.22}, "threshold_shift_V": -0.852, "largest_force_left_eV_per_angstrom": 0.24, "dopants": {"Ba": {"effective_coordination_number": 5.37, "oxygen_bond_angstrom": 2.693, "share_of_its_oxygens_on_Si": 0.5, "share_of_its_oxygens_on_Hf": 0.62}, "Eu": {"effective_coordination_number": 5.05, "oxygen_bond_angstrom": 2.295, "share_of_its_oxygens_on_Si": 0.64, "share_of_its_oxygens_on_Hf": 0.36}}, "Si_O_Si_bridges": 41, "oxygens_on_one_Si": 14, "O_O_bonds": 0}, "structure_from_the_learned_potentials": {"cell_angstrom": [10.5, 10.5, 29.0], "elements": "O O O O O Si Si O O O O O O O Si O O Si O O O Si Si Si Si O O Si O O O Si O Si O O O O O O O Si O O O Si O Si O O Si Si O O Si O Si O O Si Si O O O Si O Si O O Si O Si Hf Hf Hf Hf Hf O O O O Hf O O Hf O Hf Hf Hf O O O O Hf O Hf O O O O O O O O O O O O O O O Hf Hf O Hf O Hf O O O Hf O Hf O O O O Hf O Hf O Hf Hf Hf O O O O O O O O O Hf Ba Eu Ba Ba Ba O O O O O Eu O Ba Ba O O O", "tags": "11101111001111100001111010001011000001101101100001000001001011000110000121212121212221212211122211122221221121121221221211112211111121221221221111111111111111111", "positions_angstrom": [[1.836, 10.296, 13.623], [2.326, 7.827, 10.339], [3.878, 5.495, 14.274], [6.349, 4.383, 5.516], [6.857, 9.153, 8.78], [3.154, 7.28, 11.64], [2.53, 5.018, 13.557], [3.586, 8.574, 12.551], [3.03, 7.819, 5.868], [0.044, 4.913, 8.246], [10.365, 0.5, 9.488], [6.443, 6.624, 9.224], [7.752, 0.908, 9.9], [6.954, 5.663, 11.642], [3.908, 0.765, 10.475], [4.617, 9.996, 6.036], [5.6, 1.878, 5.522], [1.66, 4.864, 8.302], [2.139, 3.711, 7.27], [2.154, 6.281, 12.487], [5.374, 0.086, 10.419], [5.838, 5.821, 10.521], [2.46, 8.95, 9.16], [7.954, 4.515, 5.78], [3.365, 10.064, 13.194], [3.749, 8.804, 8.217], [10.024, 2.492, 7.202], [2.183, 3.877, 5.649], [5.326, 4.377, 9.974], [4.959, 3.397, 7.595], [3.516, 0.83, 12.068], [8.249, 7.928, 15.256], [3.728, 3.622, 5.219], [8.817, 10.15, 5.916], [9.662, 0.844, 5.184], [1.021, 2.878, 5.054], [1.15, 9.013, 8.214], [2.311, 2.889, 16.452], [4.516, 6.582, 11.137], [2.187, 6.271, 7.707], [7.948, 8.126, 13.68], [1.023, 3.264, 15.516], [5.723, 0.973, 7.994], [9.563, 8.496, 9.718], [2.697, 10.384, 9.887], [6.803, 7.678, 8.067], [1.872, 5.429, 5.241], [10.202, 9.527, 8.698], [5.679, 7.827, 6.898], [3.896, 2.202, 9.783], [5.149, 3.364, 5.967], [10.038, 2.383, 5.574], [9.385, 9.998, 7.417], [8.171, 4.303, 7.395], [5.798, 0.552, 6.412], [2.784, 4.471, 9.43], [9.48, 3.697, 8.143], [8.848, 3.365, 5.034], [9.687, 1.584, 11.76], [4.233, 8.568, 6.703], [6.491, 0.152, 9.218], [9.274, 3.017, 9.591], [7.244, 10.468, 6.033], [8.555, 5.945, 5.263], [9.135, 7.288, 5.983], [2.388, 3.597, 12.812], [4.215, 3.631, 9.08], [8.223, 7.359, 7.342], [0.26, 7.228, 6.16], [1.817, 6.752, 6.196], [8.934, 8.699, 5.181], [9.278, 1.469, 10.204], [0.932, 1.418, 23.53], [5.22, 4.877, 19.735], [3.526, 3.168, 22.445], [10.105, 8.332, 19.838], [8.775, 6.668, 22.422], [6.229, 3.073, 19.61], [2.41, 4.916, 22.15], [8.153, 9.468, 15.902], [7.655, 4.919, 22.137], [2.415, 3.161, 18.661], [4.897, 3.172, 23.919], [7.339, 10.162, 23.955], [6.191, 1.416, 23.541], [1.174, 4.901, 18.2], [3.527, 6.67, 22.442], [7.513, 10.069, 17.926], [8.773, 10.168, 22.421], [2.084, 3.165, 23.966], [8.836, 8.424, 18.293], [8.902, 6.61, 20.269], [3.776, 10.176, 20.283], [6.192, 4.918, 23.539], [10.141, 3.167, 23.897], [0.936, 4.915, 23.532], [3.73, 3.139, 20.324], [5.976, 2.529, 14.919], [0.95, 3.242, 20.027], [4.936, 1.424, 21.96], [4.937, 8.418, 21.958], [7.34, 6.668, 23.953], [2.082, 6.668, 23.959], [1.107, 8.99, 18.714], [7.656, 8.417, 22.134], [10.184, 1.421, 21.94], [3.681, 8.295, 18.414], [8.981, 3.239, 20.169], [10.184, 8.422, 21.942], [6.286, 6.705, 20.007], [1.834, 6.976, 16.793], [6.193, 8.415, 23.537], [0.221, 5.828, 16.501], [7.34, 3.169, 23.955], [0.936, 8.419, 23.53], [3.888, 1.588, 18.297], [3.525, 10.171, 22.442], [4.896, 10.171, 23.914], [7.272, 6.866, 16.026], [2.081, 10.168, 23.963], [2.676, 10.208, 18.52], [1.327, 4.809, 14.772], [5.179, 1.469, 19.885], [6.343, 10.275, 19.705], [10.142, 6.669, 23.896], [4.896, 6.669, 23.918], [1.287, 1.22, 18.646], [7.516, 6.731, 18.333], [0.934, 6.662, 20.023], [2.454, 6.601, 18.733], [3.791, 6.684, 20.343], [10.234, 4.936, 19.78], [8.773, 3.168, 22.422], [10.084, 1.545, 19.764], [2.408, 1.42, 22.147], [10.184, 4.916, 21.944], [2.982, 10.188, 16.576], [2.411, 8.421, 22.149], [4.934, 4.922, 21.959], [9.347, 10.184, 20.356], [10.14, 10.174, 23.896], [7.655, 1.417, 22.144], [9.249, 5.596, 17.947], [5.156, 8.404, 19.819], [9.149, 7.098, 11.578], [1.25, 1.74, 12.594], [0.458, 9.895, 15.965], [7.676, 3.15, 17.265], [7.081, 0.421, 13.818], [9.798, 7.339, 15.483], [6.322, 5.163, 18.014], [3.643, 4.912, 18.442], [6.242, 8.346, 18.013], [10.193, 3.807, 16.264], [4.381, 1.437, 16.026], [4.536, 10.299, 14.282], [4.414, 7.905, 15.956], [6.241, 4.901, 14.071], [6.208, 0.732, 17.017], [8.928, 1.05, 18.14], [0.595, 2.037, 14.583]]}, "structure_after_r2SCAN": {"cell_angstrom": [10.5, 10.5, 29.0], "elements": "O O O O O Si Si O O O O O O O Si O O Si O O O Si Si Si Si O O Si O O O Si O Si O O O O O O O Si O O O Si O Si O O Si Si O O Si O Si O O Si Si O O O Si O Si O O Si O Si Hf Hf Hf Hf Hf O O O O Hf O O Hf O Hf Hf Hf O O O O Hf O Hf O O O O O O O O O O O O O O O Hf Hf O Hf O Hf O O O Hf O Hf O O O O Hf O Hf O Hf Hf Hf O O O O O O O O O Hf Ba Eu Ba Ba Ba O O O O O Eu O Ba Ba O O O", "tags": "11101111001111100001111010001011000001101101100001000001001011000110000121212121212221212211122211122221221121121221221211112211111121221221221111111111111111111", "positions_angstrom": [[1.849, 10.407, 13.549], [2.367, 7.861, 10.301], [3.754, 5.679, 14.276], [6.349, 4.383, 5.516], [6.851, 9.15, 8.774], [3.177, 7.342, 11.612], [2.464, 5.154, 13.497], [3.574, 8.657, 12.509], [3.03, 7.819, 5.868], [0.044, 4.913, 8.246], [10.348, 0.507, 9.494], [6.402, 6.623, 9.19], [7.724, 0.92, 9.846], [7.01, 5.708, 11.596], [3.897, 0.802, 10.412], [4.617, 9.996, 6.036], [5.6, 1.878, 5.522], [1.66, 4.864, 8.302], [2.139, 3.711, 7.27], [2.119, 6.365, 12.385], [5.345, 0.082, 10.397], [5.856, 5.849, 10.517], [2.46, 8.982, 9.144], [7.954, 4.515, 5.78], [3.373, 10.173, 13.101], [3.749, 8.804, 8.217], [10.024, 2.492, 7.202], [2.183, 3.877, 5.649], [5.322, 4.409, 9.979], [4.959, 3.397, 7.595], [3.499, 0.926, 11.981], [8.116, 8.219, 14.995], [3.728, 3.622, 5.219], [8.817, 10.15, 5.916], [9.662, 0.844, 5.184], [1.021, 2.878, 5.054], [1.15, 9.013, 8.214], [2.172, 3.194, 16.249], [4.556, 6.62, 11.178], [2.187, 6.271, 7.707], [7.795, 8.41, 13.424], [0.846, 3.486, 15.348], [5.723, 0.973, 7.994], [9.56, 8.494, 9.707], [2.676, 10.433, 9.83], [6.803, 7.678, 8.067], [1.872, 5.429, 5.241], [10.202, 9.527, 8.698], [5.679, 7.827, 6.898], [3.899, 2.224, 9.714], [5.149, 3.364, 5.967], [10.038, 2.383, 5.574], [9.385, 9.998, 7.417], [8.171, 4.303, 7.395], [5.798, 0.552, 6.412], [2.781, 4.488, 9.431], [9.48, 3.697, 8.143], [8.848, 3.365, 5.034], [9.541, 1.563, 11.761], [4.233, 8.568, 6.703], [6.468, 0.139, 9.212], [9.278, 3.018, 9.589], [7.244, 10.468, 6.033], [8.555, 5.945, 5.263], [9.135, 7.288, 5.983], [2.372, 3.701, 12.802], [4.222, 3.666, 9.073], [8.223, 7.359, 7.342], [0.26, 7.228, 6.16], [1.817, 6.752, 6.196], [8.934, 8.699, 5.181], [9.231, 1.464, 10.188], [0.832, 1.805, 23.226], [5.098, 5.265, 19.456], [3.426, 3.555, 22.141], [10.014, 8.713, 19.554], [8.675, 7.055, 22.118], [6.103, 3.461, 19.346], [2.31, 5.304, 21.845], [8.1, 9.752, 15.638], [7.555, 5.306, 21.833], [2.312, 3.525, 18.401], [4.797, 3.559, 23.614], [7.239, 10.55, 23.651], [6.091, 1.804, 23.237], [1.076, 5.264, 17.925], [3.427, 7.057, 22.138], [7.449, 10.418, 17.672], [8.673, 10.555, 22.117], [1.984, 3.553, 23.662], [8.784, 8.767, 17.986], [8.791, 6.995, 19.972], [3.7, 10.556, 20.005], [6.092, 5.305, 23.234], [10.042, 3.555, 23.593], [0.836, 5.303, 23.228], [3.619, 3.52, 20.033], [5.96, 2.859, 14.637], [0.834, 3.632, 19.736], [4.836, 1.811, 21.655], [4.837, 8.805, 21.654], [7.24, 7.055, 23.648], [1.982, 7.056, 23.654], [1.037, 9.38, 18.487], [7.556, 8.804, 21.83], [10.084, 1.808, 21.636], [3.59, 8.657, 18.145], [8.878, 3.616, 19.871], [10.084, 8.809, 21.638], [6.168, 7.078, 19.755], [1.623, 7.37, 16.534], [6.093, 8.803, 23.232], [0.098, 6.102, 16.25], [7.24, 3.556, 23.65], [0.836, 8.806, 23.225], [3.814, 1.943, 18.024], [3.425, 10.558, 22.137], [4.796, 10.558, 23.609], [7.126, 7.209, 15.803], [1.981, 10.556, 23.658], [2.601, 10.593, 18.255], [1.149, 5.028, 14.58], [5.084, 1.844, 19.618], [6.245, 10.673, 19.398], [10.043, 7.056, 23.592], [4.796, 7.057, 23.614], [1.22, 1.585, 18.449], [7.423, 7.089, 18.106], [0.809, 7.033, 19.712], [2.336, 6.979, 18.452], [3.668, 7.06, 20.051], [10.126, 5.302, 19.494], [8.673, 3.556, 22.118], [9.986, 1.921, 19.483], [2.308, 1.808, 21.843], [10.084, 5.304, 21.64], [2.875, 10.518, 16.33], [2.311, 8.809, 21.844], [4.834, 5.31, 21.655], [9.231, 10.556, 20.055], [10.04, 10.561, 23.591], [7.555, 1.805, 21.839], [9.133, 5.935, 17.676], [5.061, 8.779, 19.543], [9.176, 7.17, 11.669], [1.197, 1.826, 12.481], [0.366, 9.974, 15.822], [7.561, 3.485, 17.044], [7.134, 0.766, 13.647], [9.636, 7.526, 15.133], [6.216, 5.544, 17.764], [3.529, 5.3, 18.157], [6.183, 8.712, 17.787], [10.03, 4.066, 16.084], [4.296, 1.778, 15.734], [4.568, 10.467, 14.137], [4.381, 8.206, 15.744], [6.167, 5.238, 14.013], [6.181, 1.034, 16.69], [8.845, 1.408, 17.87], [0.423, 2.233, 14.441]]}, "run_times": ["melt and quench of 2 cells with the learned potential PET-MAD, 64 runs (161 atoms): 1,944 to 5,264 s each on 4 vCPUs (AMD EPYC, Intel Xeon).", "r²SCAN relaxation in VASP, 128 runs (161 atoms): 1,142 to 6,429 s each on 16 vCPUs (AMD EPYC, Intel Xeon).", "HSE06 single point in VASP, 4 runs (161 atoms): 1,401 to 2,580 s each on 16 vCPUs (AMD EPYC)."]}